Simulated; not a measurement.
{"material": "amorphous SiO₂/largely crystalline HfO₂ with an oxide layer of 50% Lu and 50% Nd", "family": "dipole layers between amorphous silica and largely crystalline hafnia", "design": {"dopant": "Lu", "codopant": "Nd", "share": 50}, "added_cations_1e14_per_cm2": {"Lu": 3.63, "Nd": 3.63}, "method": "Learned potentials made this structure. NEP89 quenched the two films, and PET-MAD relaxed them, and then, with every mass set to 25 u, melted the middle of the stack at 5000 K, held it at 3200 K for 4.5 ps, cooled it to 1400 K in 9 ps and then to 100 K, and relaxed it. r²SCAN in our DFT code at 500 eV (PAW, Γ point, dipole correction) then relaxed it for up to 12 steps, towards 0.12 eV/Å. Atoms tagged 0 stayed where the potentials put them, and those tagged 2 moved as one body. The undoped stacks' and crystalline oxides' values were calculated beforehand in our DFT code, with the same PAW files. A threshold shift is the vacuum step of a blank, which is the same stack with a layer of HfO₂, less this stack's. The learned potential is poor for open 4f shells, so it melted La in place of Nd, and only the DFT relaxation tells the two apart. There Nd is trivalent, with its 4f electrons held in the core, so their levels are left out of the gap.", "check_against_measurements": "This method missed its check: for six elements, differences between mean shifts were 0.32 V off, where 0.25 was allowed and predicting no change gives 0.44. That supports a large change's direction, and not its size. The other quantities are unchecked. No measured shift was compared for Lu. No measured shift was compared for Nd.", "limits": "There is no silicon channel, gate metal or fixed charge, and the layer was put at the interface by hand. The potentials have no explicit long-range electrostatics. PET-MAD's energies favour large dipoles more than r²SCAN's do, so it probably exaggerates differences between layers. The slab's free faces can set its gap. The melt's height is fixed by an assumed volume for each oxide, which the added thickness mostly repeats.", "note": "This is one small glass. Its step scatters from glass to glass by 0.6 to 1.2 V, depending on the layer, so only the mean of many is a prediction. A state's shares are as our DFT code divides it among the atoms, and another division would give other shares.", "caution": "Some of these results are doubtful; see the notes after them.", "zero_of_the_shifts": "The blank only adds HfO₂ to HfO₂, which should shift nothing, yet its vacuum step lies 0.26 ± 0.05 V from that of the stack with no layer, for an unknown cause. So the zero of these shifts is unsure by about that much, and those from the blank were mostly more negative than the measured ones.", "threshold_shift_of_all_cells_V": {"mean": -0.295, "standard_error": 0.064, "cells": 128, "mean_from_the_stack_with_no_layer": -0.03}, "r2SCAN": {"vacuum_step_hafnia_less_silica_eV": -1.459, "slab_gap_eV": 3.972, "highest_filled_state_shares": {"Si": 0.02, "O": 0.93, "Hf": 0.01, "Lu": 0.02, "Nd": 0.02}, "lowest_empty_state_shares": {"Si": 0.0, "O": 0.39, "Hf": 0.61, "Lu": 0.0, "Nd": 0.0}, "threshold_shift_V": 0.041, "largest_force_left_eV_per_angstrom": 0.584, "dopants": {"Lu": {"effective_coordination_number": 4.85, "oxygen_bond_angstrom": 2.207, "share_of_its_oxygens_on_Si": 0.62, "share_of_its_oxygens_on_Hf": 0.31}, "Nd": {"effective_coordination_number": 5.93, "oxygen_bond_angstrom": 2.433, "share_of_its_oxygens_on_Si": 0.38, "share_of_its_oxygens_on_Hf": 0.65}}, "Si_O_Si_bridges": 41, "oxygens_on_one_Si": 14, "O_O_bonds": 0}, "structure_from_the_learned_potentials": {"cell_angstrom": [10.5, 10.5, 29.0], "elements": "Si O O Si Si Si Si O O Si Si O Si O O O O O O Si O O Si O O O O Si O Si O Si O O O O O O Si O O O Si O Si O Si Si O Si O Si Si O O Si O O O O O O O Si O Si O O O O O O O O O Hf Hf Hf O O O Hf O Hf O Hf O Hf Hf Hf O O O Hf O O Hf Hf O O Hf Hf O O O Hf O O Hf O O Hf O O O O O Hf Hf O O Hf O O Hf O O Hf Hf O O O O O O O O O O O Hf O O O Lu Nd O Nd O Lu O O O Lu Nd O O O O O Nd Lu O O", "tags": "00011000001101010111011001100101111101110100111110001101111001001010101012121222221222212211211211212121112211121121212211221222211121121121112211111111111111111111", "positions_angstrom": [[0.76, 0.581, 5.798], [4.452, 4.374, 7.964], [8.65, 3.185, 6.687], [5.846, 3.741, 11.768], [9.714, 5.358, 10.242], [4.683, 7.5, 6.498], [5.706, 1.906, 5.891], [0.191, 9.733, 6.505], [2.17, 0.05, 5.146], [8.631, 1.666, 6.098], [7.424, 6.278, 12.194], [4.435, 8.53, 10.509], [9.533, 9.768, 7.648], [2.43, 5.015, 12.762], [4.379, 6.017, 5.885], [0.289, 4.839, 11.339], [1.183, 1.844, 6.724], [1.03, 1.286, 9.944], [7.782, 6.633, 13.728], [9.802, 2.291, 16.473], [5.341, 3.475, 5.626], [5.847, 0.052, 9.394], [8.591, 9.942, 15.633], [3.704, 10.429, 7.401], [3.813, 7.754, 7.854], [8.657, 1.136, 16.082], [10.165, 6.94, 9.961], [9.352, 4.511, 7.291], [2.787, 3.875, 5.987], [2.879, 3.454, 12.598], [4.206, 8.718, 5.507], [0.962, 5.646, 12.615], [10.281, 9.732, 9.032], [9.145, 8.706, 16.633], [9.749, 2.784, 18.077], [0.799, 1.672, 16.486], [7.197, 1.58, 5.348], [6.794, 7.55, 11.388], [5.343, 5.207, 9.105], [8.354, 5.495, 11.123], [8.646, 0.603, 7.341], [5.77, 4.069, 10.177], [1.56, 3.396, 6.935], [2.054, 3.38, 8.48], [3.656, 7.568, 9.46], [0.131, 5.816, 13.962], [0.835, 7.871, 10.67], [2.297, 2.286, 9.689], [2.081, 7.802, 9.674], [7.62, 7.162, 7.646], [9.89, 1.242, 5.105], [4.726, 0.668, 8.431], [5.463, 8.429, 11.766], [2.462, 3.016, 11.106], [8.622, 8.436, 7.643], [10.459, 0.151, 10.35], [6.654, 6.208, 8.769], [3.66, 1.478, 9.389], [6.228, 5.169, 12.526], [9.582, 4.357, 8.887], [0.354, 4.46, 6.656], [0.61, 9.408, 11.267], [4.675, 0.869, 5.171], [4.265, 4.461, 6.34], [9.062, 0.609, 10.915], [3.661, 10.243, 5.776], [4.194, 6.093, 9.846], [8.454, 5.859, 7.062], [1.21, 7.209, 12.118], [5.608, 1.663, 7.508], [2.367, 2.645, 13.868], [6.298, 7.531, 6.759], [2.336, 5.024, 20.126], [6.504, 1.488, 23.893], [7.422, 1.58, 20.008], [5.066, 1.486, 22.367], [5.854, 1.507, 18.307], [10.322, 4.982, 22.363], [6.178, 10.235, 22.08], [8.949, 4.98, 23.831], [3.653, 6.742, 21.887], [10.316, 1.486, 22.364], [1.808, 3.211, 18.446], [5.064, 8.488, 22.373], [3.651, 10.24, 21.884], [7.652, 10.235, 23.465], [8.911, 3.226, 21.88], [3.617, 6.611, 19.822], [7.654, 6.734, 23.465], [7.655, 3.231, 23.463], [9.235, 3.578, 15.665], [6.5, 4.941, 15.966], [3.693, 8.492, 23.845], [0.952, 5.137, 18.662], [4.622, 7.829, 15.76], [8.904, 6.736, 21.88], [3.491, 10.302, 19.748], [8.461, 10.276, 19.746], [1.252, 8.487, 23.892], [10.027, 4.894, 20.15], [2.402, 6.736, 23.469], [8.571, 3.172, 19.753], [6.187, 3.234, 22.072], [10.03, 1.546, 20.279], [2.016, 7.048, 18.587], [3.362, 3.226, 19.82], [0.938, 3.234, 22.072], [6.51, 4.982, 23.893], [0.82, 1.328, 18.716], [7.192, 0.014, 18.144], [3.076, 10.158, 14.369], [2.403, 3.234, 23.466], [1.559, 5.165, 16.736], [7.331, 6.538, 17.966], [0.931, 6.736, 22.079], [4.431, 8.468, 20.143], [0.929, 10.237, 22.078], [8.6, 6.74, 19.674], [2.399, 10.237, 23.469], [8.945, 8.486, 23.835], [6.994, 9.626, 15.45], [2.929, 6.711, 16.552], [3.694, 1.487, 23.841], [3.66, 3.233, 21.883], [6.104, 4.937, 18.277], [6.179, 6.737, 22.081], [1.258, 4.984, 23.892], [10.316, 8.487, 22.365], [5.071, 4.984, 22.368], [4.503, 6.38, 17.993], [9.579, 9.899, 14.373], [10.092, 8.341, 20.046], [8.901, 10.237, 21.878], [4.892, 5.018, 20.19], [7.168, 3.176, 17.906], [6.505, 8.485, 23.895], [4.775, 1.515, 20.16], [9.899, 10.373, 18.341], [1.252, 1.49, 23.893], [7.488, 4.907, 19.84], [0.343, 8.545, 18.011], [1.83, 9.912, 18.64], [3.698, 4.985, 23.837], [8.945, 1.481, 23.838], [5.394, 6.147, 14.507], [9.179, 6.096, 15.639], [4.502, 3.433, 12.607], [2.937, 3.079, 16.008], [9.967, 6.555, 18.079], [5.02, 9.562, 14.427], [2.295, 1.455, 20.107], [7.512, 8.464, 19.787], [1.422, 8.061, 16.204], [7.069, 2.93, 15.723], [1.22, 9.234, 14.008], [4.814, 7.78, 13.105], [5.422, 1.808, 16.256], [5.915, 9.9, 12.317], [4.538, 3.368, 18.195], [4.546, 10.419, 18.095], [6.151, 8.556, 17.667], [7.0, 0.705, 11.015], [3.7, 5.286, 15.343], [6.829, 2.52, 12.011]]}, "structure_after_r2SCAN": {"cell_angstrom": [10.5, 10.5, 29.0], "elements": "Si O O Si Si Si Si O O Si Si O Si O O O O O O Si O O Si O O O O Si O Si O Si O O O O O O Si O O O Si O Si O Si Si O Si O Si Si O O Si O O O O O O O Si O Si O O O O O O O O O Hf Hf Hf O O O Hf O Hf O Hf O Hf Hf Hf O O O Hf O O Hf Hf O O Hf Hf O O O Hf O O Hf O O Hf O O O O O Hf Hf O O Hf O O Hf O O Hf Hf O O O O O O O O O O O Hf O O O Lu Nd O Nd O Lu O O O Lu Nd O O O O O Nd Lu O O", "tags": "00011000001101010111011001100101111101110100111110001101111001001010101012121222221222212211211211212121112211121121212211221222211121121121112211111111111111111111", "positions_angstrom": [[0.76, 0.581, 5.798], [4.452, 4.374, 7.964], [8.65, 3.185, 6.687], [5.845, 3.661, 11.673], [9.77, 5.387, 10.174], [4.683, 7.5, 6.498], [5.706, 1.906, 5.891], [0.191, 9.733, 6.505], [2.17, 0.05, 5.146], [8.631, 1.666, 6.098], [7.417, 6.264, 12.047], [4.517, 8.518, 10.426], [9.533, 9.768, 7.648], [2.465, 5.09, 12.685], [4.379, 6.017, 5.885], [0.402, 4.833, 11.163], [1.183, 1.844, 6.724], [1.058, 1.355, 10.073], [7.668, 6.373, 13.611], [9.646, 1.454, 15.87], [5.341, 3.475, 5.626], [5.868, 0.069, 9.391], [8.432, 9.106, 15.17], [3.704, 10.429, 7.401], [3.813, 7.754, 7.854], [8.46, 0.311, 15.659], [10.177, 6.986, 9.919], [9.352, 4.511, 7.291], [2.787, 3.875, 5.987], [2.885, 3.525, 12.444], [4.206, 8.718, 5.507], [0.929, 5.566, 12.532], [10.3, 9.817, 9.023], [9.151, 7.858, 16.048], [9.782, 2.067, 17.438], [0.608, 0.724, 15.788], [7.197, 1.58, 5.348], [6.86, 7.61, 11.342], [5.392, 5.125, 9.1], [8.422, 5.489, 11.06], [8.646, 0.603, 7.341], [5.824, 3.845, 10.058], [1.56, 3.396, 6.935], [2.054, 3.38, 8.48], [3.713, 7.501, 9.466], [-0.01, 5.418, 13.768], [0.85, 7.85, 10.695], [2.327, 2.307, 9.671], [2.146, 7.682, 9.778], [7.62, 7.162, 7.646], [9.89, 1.242, 5.105], [4.726, 0.668, 8.431], [5.463, 8.39, 11.75], [2.672, 3.257, 10.889], [8.622, 8.436, 7.643], [10.498, 0.174, 10.382], [6.673, 6.16, 8.764], [3.644, 1.423, 9.389], [6.165, 5.187, 12.144], [9.582, 4.357, 8.887], [0.354, 4.46, 6.656], [0.681, 9.409, 11.246], [4.675, 0.869, 5.171], [4.265, 4.461, 6.34], [9.084, 0.597, 10.957], [3.661, 10.243, 5.776], [4.279, 6.032, 9.864], [8.454, 5.859, 7.062], [1.071, 7.195, 12.188], [5.608, 1.663, 7.508], [2.134, 2.525, 13.392], [6.298, 7.531, 6.759], [2.26, 4.076, 19.416], [6.434, 0.595, 23.233], [7.405, 0.729, 19.338], [4.995, 0.594, 21.707], [5.933, 0.67, 17.64], [10.251, 4.089, 21.703], [6.108, 9.343, 21.42], [8.878, 4.088, 23.171], [3.582, 5.849, 21.228], [10.246, 0.593, 21.704], [1.843, 2.252, 17.714], [4.993, 7.595, 21.713], [3.58, 9.347, 21.224], [7.581, 9.342, 22.805], [8.84, 2.334, 21.22], [3.513, 5.692, 19.184], [7.584, 5.842, 22.805], [7.584, 2.339, 22.803], [9.117, 2.708, 14.995], [6.53, 4.181, 15.324], [3.622, 7.599, 23.185], [0.86, 4.166, 17.976], [4.389, 7.228, 15.479], [8.834, 5.844, 21.22], [3.477, 9.46, 19.048], [8.423, 9.366, 19.133], [1.182, 7.594, 23.232], [9.951, 4.011, 19.527], [2.331, 5.844, 22.809], [8.515, 2.339, 19.093], [6.117, 2.342, 21.412], [9.996, 0.702, 19.62], [1.91, 6.169, 17.995], [3.367, 2.333, 19.133], [0.867, 2.341, 21.412], [6.439, 4.09, 23.233], [0.782, 0.448, 18.09], [7.103, -0.938, 17.628], [2.941, 10.256, 14.535], [2.333, 2.341, 22.806], [1.481, 4.309, 16.121], [7.273, 5.711, 17.327], [0.86, 5.843, 21.419], [4.372, 7.598, 19.42], [0.858, 9.345, 21.418], [8.527, 5.861, 19.056], [2.329, 9.345, 22.809], [8.874, 7.594, 23.175], [6.862, 8.709, 15.138], [2.807, 5.905, 16.011], [3.624, 0.594, 23.181], [3.589, 2.34, 21.224], [6.06, 4.07, 17.582], [6.109, 5.844, 21.421], [1.187, 4.091, 23.232], [10.245, 7.594, 21.705], [5.0, 4.091, 21.708], [4.453, 5.499, 17.426], [9.348, 9.27, 13.867], [10.005, 7.498, 19.44], [8.83, 9.344, 21.218], [4.8, 4.088, 19.552], [7.154, 2.349, 17.248], [6.434, 7.593, 23.235], [4.774, 0.631, 19.477], [9.851, 9.52, 17.73], [1.181, 0.597, 23.234], [7.402, 4.056, 19.191], [0.285, 7.68, 17.404], [1.787, 9.057, 18.023], [3.627, 4.093, 23.177], [8.874, 0.588, 23.178], [5.301, 5.729, 14.15], [8.896, 5.304, 15.297], [4.522, 3.442, 12.587], [2.892, 2.093, 15.424], [9.906, 5.676, 17.48], [4.849, 9.362, 14.547], [2.272, 0.582, 19.468], [7.436, 7.556, 19.248], [1.406, 7.417, 15.651], [7.01, 2.206, 14.768], [1.093, 9.1, 13.989], [4.752, 7.626, 12.967], [5.529, 0.895, 15.486], [5.857, 9.865, 12.338], [4.544, 2.46, 17.49], [4.486, 9.658, 17.334], [5.983, 7.65, 17.263], [7.004, 0.622, 11.042], [3.784, 4.534, 14.958], [6.803, 2.467, 12.213]]}, "notes_on_the_results": {"known_limit": "Where our DFT code holds a lanthanide's 4f shell in the core, it uses pslibrary's PAW files with an added f projector. That projector was set by agreement with VASP, so a repeat in VASP isn't wholly independent. "}, "run_times": ["melt and quench of 2 cells with the learned potential PET-MAD, 64 runs (164 atoms): 2,451 to 6,297 s each on 4 vCPUs (AMD EPYC, Intel Xeon).", "r²SCAN relaxation in our DFT code, 128 runs (164 atoms): 128 to 1,250 s each on 16 vCPUs (AMD EPYC, Intel Xeon).", "HSE06 single point in our DFT code, 4 runs (164 atoms): 422 to 1,020 s each on 16 vCPUs (AMD EPYC, Intel Xeon)."]}